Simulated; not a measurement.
{"formula": "Er2Au", "space_group": "Pnma", "property": "Bader charges", "method": {"name": "r²SCAN, with Bader's analysis of the density", "program": "our DFT code", "known_error": "In our tests on ten compounds of lanthanides with 4f in the core, our DFT code's charge on the lanthanide was 0.03 to 0.08 e higher than VASP's, and no other element's differed by more."}, "notes": ["A Bader charge is not an oxidation state: in a salt it's usually smaller, and in an alloy it also counts how the atoms share the space.", "Our own script averages the atoms' charges, and gives any maximum of the density on a bond between two like atoms of a non-metal or metalloid to those atoms.", "Electrons between the atoms, as in an electride, count as an atom's unless the density has a maximum there.", "The values leave out spin–orbit coupling.", "The remaining notes are on the crystal's structure and ground state.", "Er is calculated as trivalent, with its 4f electrons held in the core, so their moment and levels are left out. Its PAW file is pslibrary's, regenerated with an added f projector that was set by agreement with VASP.", "The ground state's values with spin–orbit coupling are our DFT code's without it, plus the changes that VASP finds in r²SCAN, since our DFT code can't add it with our PAW files that hold 4f electrons in the core."], "structure": {"cell": {"a": 7.007, "b": 4.893, "c": 8.777}, "sites": [["Er", "4c", 0.012, 0.25, 0.1752], ["Er", "4c", 0.1478, 0.25, 0.582], ["Au", "4c", 0.2429, 0.25, 0.9031]], "relaxed_in": "r²SCAN", "starting_structure": "a calculated one from the Materials Project"}, "values": {"mean_charges_e": {"Er": 1.37, "Au": -2.74}, "mean_basin_volumes_Å3": {"Er": 18.8, "Au": 37.7}}, "ground_state": {"method": "r²SCAN", "program": "our DFT code", "energy_above_hull_meV_per_atom": 0, "magnetic_order_without_4f_moments": "none"}, "run_times": {"this_property": ["Our DFT code, r²SCAN single point with Bader charges (12 atoms, 280 k-points): 61 s on 4 vCPUs (AMD EPYC)."]}}